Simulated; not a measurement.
{"formula": "Hf(SeO3)2", "space_group": "R3", "property": "spin–orbit splittings at the band edges", "method": {"name": "r²SCAN with spin–orbit coupling", "program": "dft", "known_error": "In our tests on 11 semiconductors with no atom heavier than tellurium, r²SCAN's split-off energies were typically 5% under the measured ones (in Carrier and Wei, arXiv:cond-mat/0403409), while its gaps are usually too narrow, and its spin splittings have had only one test against measurement (Sakano et al., arXiv:1205.3005)."}, "notes": ["The bands, and so the gap, were made self-consistent with spin–orbit coupling, with no atom moved.", "Coordinates of k are in the reciprocal axes of the conventional cell.", "The remaining notes are on the crystal's structure and ground state.", "The gap in r²SCAN+rVV10 is typically 20 to 30% too narrow, by our tests."], "values": {"r²SCAN_gap_without_the_coupling_eV": 4.2, "r²SCAN_gap_with_the_coupling_eV": 4.1, "valence_top_at": "near k = (0, 0.02, 1.48)", "conduction_bottom_at": "near k = (0.57, −0.3, 0.12)", "valence_spin_splitting_meV": 5, "valence_spin_splitting_coefficient_α_eV_Å": 0.09, "conduction_spin_splitting_meV": 170}, "structure": {"cell": {"a": 5.049, "c": 18.579}, "sites": [["Hf", "3a", 0, 0, 0], ["Se", "3a", 0, 0, 0.2266], ["Se", "3a", 0, 0, 0.4408], ["O", "9b", 0.048, 0.6998, 0.9327], ["O", "9b", 0.0491, 0.3477, 0.0679]], "relaxed_in": "r²SCAN+rVV10", "starting_structure": "a calculated one from the Alexandria database"}, "ground_state": {"method": "r²SCAN+rVV10", "program": "dft", "energy_above_hull_meV_per_atom": 45, "magnetic_order": "none"}, "notes_on_the_results": {"notes": ["Without the coupling, neither edge is a threefold level that lies clear of the other bands, so no split-off energy is given.", "Spins at the valence edge: the band's two branches lie 5.1 meV apart. The edge lies 0.031 Å⁻¹ from the zone-boundary point k = (0, 0, 1.5), where time reversal makes them meet, and under 1 meV higher than the band there. Near that point they part by 2αk, with a linear coefficient α of 0.09 eV Å across [0 0 1] and next to nothing along it. The spins point towards the point or away from it, in a radial pattern. Their component along any one axis makes up at most 50% of their squared length, with each direction of k weighted by its splitting squared. Rashba's pattern makes up 2% of the spins' squared length, with the same weights.", "Spins at the conduction edge: the band's two branches lie 172 meV apart. The edge is a valley away from the k-points at which time reversal makes them meet, so it has no linear coefficient. Of such points the band comes nearest to the edge at the zone-boundary point k = (0.5, 0, 0.5), 146 meV higher, near which its branches part by 2αk, with α of 0.51 eV Å roughly along [0 1 0], 0.11 roughly along [3 2 0], and next to nothing at right angles to both.", "The remaining notes are on the crystal's structure and ground state.", "The crystal lies 45 meV per atom above another structure of this formula, one built by analogy with a form of TiSe₂O₆, in space group P2_1/c."]}, "run_times": {"this_property": ["r²SCAN single point, 2 runs (9 atoms): 7 s (81 k-points) and 14 s (320 k-points) on 4 vCPUs (AMD EPYC).", "r²SCAN single point with band energies, 4 runs (9 atoms, 81 k-points): from 9 s (bands at 30 k-points) to 17 s (bands at 92 k-points) on 4 vCPUs (AMD EPYC), summing to 49 s.", "r²SCAN+SOC single point with band energies (9 atoms, 81 k-points, with a search for the band edges over many further k-points): 20 s on 16 vCPUs (AMD EPYC).", "Together these used 10 vCPU-minutes."]}}